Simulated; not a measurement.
{"formula": "Rb2SiOS2", "space_group": "C2/m", "property": "relaxed structure and formation energy", "method": {"name": "r²SCAN+rVV10", "program": "dft"}, "notes": ["A learned potential took the relaxation's first steps, and DFT finished it. No distortion of lower symmetry was looked for, except any that an order of spins or orbitals brings, so the crystal may be unstable against one.", "The hull is built from a list of measured and predicted phases of these elements, in the same method. Most of those were relaxed by a learned potential and then loosely by DFT, which in a few left the potential's cell as it was.", "A label such as Rb1 counts that element's sites, in the structure's order.", "Our list of phases has no other structure of this formula, so none was compared.", "The gap in r²SCAN+rVV10 is typically 20 to 30% too narrow, by our tests."], "structure": {"cell": {"a": 13.366, "b": 6.597, "c": 9.379, "beta": 129.75}, "sites": [["Rb", "4i", 0.0683, 0, 0.3239], ["Rb", "4i", 0.2966, 0, 0.1956], ["Si", "4i", 0.3976, 0, 0.8409], ["O", "4g", 0, 0.3188, 0], ["S", "4i", 0.2177, 0, 0.7775], ["S", "4i", 0.3928, 0, 0.6161]], "relaxed_in": "r²SCAN+rVV10", "before_relaxation": {"source": "a calculated one, made by putting other elements into a structure from the Materials Project or the Crystallography Open Database and relaxing it with the learned potential PET-OMat", "space_group": "C2/m", "cell": {"a": 13.667, "b": 6.75, "c": 9.626, "beta": 129.15}, "sites": [["Rb", "4i", 0.0739, 0, 0.3406], ["Rb", "4i", 0.3039, 0, 0.1994], ["Si", "4i", 0.3995, 0, 0.8457], ["O", "4g", 0, 0.3213, 0], ["S", "4i", 0.2235, 0, 0.7864], ["S", "4i", 0.3928, 0, 0.6231]]}}, "values": {"formation_energy_eV_per_atom": -1.762, "energy_above_hull_meV_per_atom": 50, "cohesive_energy_eV_per_atom": 4.34, "band_gap_eV": 3.93, "gap_is_direct": false, "least_direct_gap_eV": 3.97, "density_g_per_cm3": 2.92, "volume_Å3_per_atom": 26.49, "magnetic_order": "none", "dimensions_of_bonding": 3, "is_polar": false, "nearest_neighbours_Å": {"Si–O": 1.71, "Si–S": 2.07, "Rb–S": 3.27}, "neighbours": {"Rb1": "5 S (1 at 3.30, 3 at 3.33 and 1 at 3.35 Å) and 2 O at 3.31 Å", "Rb2": "5 S at 3.27 to 3.35 Å [RbS₅ square pyramid]", "Si": "2 O at 1.71 Å (89° apart) and 2 S at 2.07 and 2.08 Å [SiO₂S₂ tetrahedron, angles 89 to 116°]", "O": "2 Si at 1.71 Å (91° apart) and 2 Rb at 3.31 Å", "S1": "1 Si at 2.08 Å and 5 Rb (1 at 3.30, 2 at 3.32 and 2 at 3.35 Å)", "S2": "1 Si at 2.07 Å and 5 Rb (1 at 3.27, 1 at 3.31 and 3 at 3.33 Å)"}, "shortest_distances_of_other_pairs_Å": {"Si–Si": 2.44, "Rb–Si": 3.79, "Rb–Rb": 3.93}, "lowest_mixture_of_other_formulas": [{"formula": "Rb6Si2OS6", "space_group": "P2_1/c", "share_of_atoms": 0.833, "formation_energy_eV_per_atom": -1.563, "structure_is_by_analogy": true}, {"formula": "SiO2", "space_group": "P3_221", "share_of_atoms": 0.167, "formation_energy_eV_per_atom": -3.055, "structure_is_from": "the Materials Project"}], "energy_above_that_mixture_meV_per_atom": 50}, "notes_on_the_results": {"notes": ["Through its 2 O and 2 S, Si shares an edge with 1 Si. That count leaves out Rb.", "The formation energy is relative to bcc Rb, diamond Si, O₂ molecules and orthorhombic S₈.", "No moments survive from a start with parallel spins.", "The band gap is indirect, from the zone-boundary point k = (1, 0, −0.5) to Γ. The least direct gap lies at Γ. Here k is in the reciprocal axes of the conventional cell."], "on_the_method": {"known_error": "On compounds with a large volume per atom in our tests, it missed measured formation enthalpies by 0.06 eV per atom and volumes by 1.7% on average. Its competing phases and elements may have used any of our builds. Put on one zero, their energies agreed within 0.13 meV per atom in nine of ten, but about one magnetic run in fifty ended in another state."}}, "run_times": {"relaxation_and_ground_state": ["r²SCAN+rVV10 single point (12 atoms, 36 k-points, spin-polarised): 12 s on 4 vCPUs (AMD EPYC).", "r²SCAN+rVV10 single point (12 atoms, 144 k-points): 7 s on 16 vCPUs (AMD EPYC).", "r²SCAN+rVV10 relaxation (12 atoms, 36 k-points, 6 steps): 10 s on 16 vCPUs (AMD EPYC).", "r²SCAN+rVV10 single point with band energies, 2 runs (12 atoms, 36 k-points): 7 s (bands at 34 k-points) and 8 s (bands at 84 k-points) on 16 vCPUs (AMD EPYC).", "Together these used 9.3 vCPU-minutes."]}}